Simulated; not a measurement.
{"formula": "Li2NpPuF8", "space_group": "I-4", "property": "magnetic ground state among collinear orders", "method": {"name": "r²SCAN+U (U = 1 eV on Np and 1 eV on Pu)", "program": "dft", "known_error": "Our tests don't give its error for the magnetic order of a compound of Np or Pu, and it can choose the wrong order, or give one to a crystal that really has none."}, "notes": ["The moments are spins alone, and a site's is that within a sphere whose radius is about 0.4 of its atom's shortest bond.", "The values with spin–orbit coupling rest on a further run, with no atom moved and the spins started along c. All the others leave it out. A small change in an actinide's spin doesn't show that the coupling matters little.", "The moments on neptunium and plutonium are the spins alone, without the orbital moment, which opposes the spin and is usually as large or larger. The real moments on neptunium and plutonium, and their order, may be quite different, or they may vanish. With five 5f electrons plutonium's real moment is about 1 μB at most, and with six it is zero, so a larger spin here doesn't mean a larger real moment.", "With spin–orbit coupling a gap in r²SCAN+U is usually too narrow, so it needn't be nearer the real one than the gap without."], "caution": "Some of these results are doubtful; see the notes after them.", "structure": {"cell": {"a": 5.283, "c": 11.477}, "sites": [["Li", "2a", 0, 0, 0], ["Li", "2c", 0, 0.5, 0.25], ["Np", "2b", 0, 0, 0.5], ["Pu", "2d", 0, 0.5, 0.75], ["F", "8g", 0.158, 0.2297, 0.3315], ["F", "8g", 0.1555, 0.7304, 0.9173]], "relaxed_in": "r²SCAN+U (U = 1 eV on Np and 1 eV on Pu)", "starting_structure": "a calculated one from the Alexandria database"}, "values": {"magnetic_order": "ferrimagnetic", "kind_of_order_is_decided_in_this_method": true, "net_moment_μB_per_formula_unit": 1.0, "magnetisation_T": 0.073, "site_moments_μB": {"Np": -3.49, "Pu": 4.46}, "with_spin_orbit": {"sizes_of_spin_moments_μB": {"Np": 3.37, "Pu": 4.3}, "net_spin_moment_μB_per_formula_unit": 0.96}, "without_it_on_the_same_k_points": {"sizes_of_spin_moments_μB": {"Np": 3.49, "Pu": 4.46}, "net_spin_moment_μB_per_formula_unit": 1.0}, "list_of_orders": [{"order": "the ground state's order (spins opposed in all of the Np–Pu pairs at 3.89 Å and all at 3.92 Å)", "energy_meV_per_magnetic_atom": -3.3}, {"order": "spins opposed in all of the Np–Pu pairs at 3.89 Å and half at 3.92 Å", "energy_meV_per_magnetic_atom": -2.6}, {"order": "spins opposed in half of the Np–Pu pairs at 3.89 Å and all at 3.92 Å", "energy_meV_per_magnetic_atom": -2.5}, {"order": "spins opposed in half of the Np–Pu pairs at 3.89 Å and half at 3.92 Å", "energy_meV_per_magnetic_atom": -1.8}, {"order": "parallel spins", "energy_meV_per_magnetic_atom": 0}]}, "ground_state": {"method": "r²SCAN+U", "program": "dft", "energy_above_hull_meV_per_atom": 51}, "notes_on_the_results": {"notes": ["By their coarse meshes of k-points, the list's energies can be several meV off.", "Spins are opposed in all of the Np–Pu pairs at 3.90 Å and in none of the Np–Np pairs at 5.28 Å.", "This is the lowest state found from 16 collinear starts. The list's distances and energies, per Np or Pu atom, are from rougher runs with fewer k-points, on the structure relaxed from parallel spins. With the two compared states relaxed and with the full k-points, this state lies 3.4 meV per Np or Pu atom below parallel spins. The list leaves out further states, from −1.8 up.", "An order of the f orbitals strains the crystal by up to 0.4% and shifts atoms by up to 0.03 Å, which is averaged out in the structure that is given. Before that averaging, Pu has 8 F at 2.36 to 2.45 Å.", "The electrons with a U may settle in several states, and this is the lowest that a search found in this cell. The orbitals with a U have less symmetry than the starting structure, and the atoms were free to follow. A run that starts from free atoms' orbitals, with high parallel spins, ends instead in a metal. That lies 49 meV per atom above the lowest state that a search of the orbitals finds, with both on a starting guess that a learned potential had relaxed and DFT hadn't."]}}